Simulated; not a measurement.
{"formula": "Ba3Al4O9", "space_group": "P-1", "property": "large polarons", "method": {"name": "r²SCAN, by Fröhlich's model and Feynman's solution of it, from the band masses, the Born charges and the vibrations at Γ", "program": "dft", "known_error": "In our tests on six simple semiconductors and halides, the electrons' coupling lay within 20% of the value that follows from measurements in five (listed by Devreese, arXiv:cond-mat/0004497) and was half of it in CuCl (whose measured phonon we took from memory), and holes, edges of d or f bands and compounds of Pb, Bi or Po weren't tested."}, "notes": ["Masses are in electron masses, at the polar phonons' energy from each band edge, and α is the Fröhlich coupling. The model leaves out short-range forces, which can trap a carrier whatever its α.", "Here k is in the reciprocal vectors of the cell that is given.", "The remaining notes are on the crystal's structure and ground state.", "The gap in r²SCAN is typically 20 to 30% too narrow, by our tests."], "values": {"electron_frohlich_coupling": 2.78, "electron_polaron_binding_meV": 138, "electron_polaron_mass_m_e": 0.83, "hole_frohlich_coupling": 12.9, "hole_polaron_binding_meV": null, "hole_polaron_mass_m_e": null, "mean_longitudinal_polar_phonon_meV": 48}, "structure": {"cell": {"a": 6.934, "b": 8.154, "c": 9.764, "alpha": 85.05, "beta": 73.61, "gamma": 73.7}, "sites": [["Ba", "2i", 0.0485, 0.0545, 0.1945], ["Ba", "2i", 0.1764, 0.5607, 0.1523], ["Ba", "2i", 0.3032, 0.2176, 0.4627], ["Al", "2i", 0.2607, 0.7221, 0.433], ["Al", "2i", 0.3338, 0.5581, 0.7323], ["Al", "2i", 0.414, 0.1848, 0.8057], ["Al", "2i", 0.4339, 0.8225, 0.9112], ["O", "2i", 0.0386, 0.7902, 0.371], ["O", "2i", 0.2044, 0.6995, 0.6196], ["O", "2i", 0.2317, 0.382, 0.7913], ["O", "2i", 0.2809, 0.0292, 0.8796], ["O", "2i", 0.2953, 0.6813, 0.8825], ["O", "2i", 0.3101, 0.2308, 0.1939], ["O", "2i", 0.3985, 0.5183, 0.3546], ["O", "2i", 0.4162, 0.7982, 0.0947], ["O", "2i", 0.4236, 0.8656, 0.3731]], "relaxed_in": "r²SCAN", "starting_structure": "a guess, made by putting other elements into another crystal's structure, and relaxing or resizing it with learned potentials"}, "ground_state": {"method": "r²SCAN", "program": "dft", "energy_above_hull_meV_per_atom": 0, "magnetic_order": "none"}, "notes_on_the_results": {"notes": ["ε∞ is 2.96 and ε₀ is 9.21, and 1/ε∞ − 1/ε₀, as a mean over directions, is 0.229. The longitudinal polar modes that screen most lie between 19 and 109 meV. One mean stands for them only roughly.", "Electrons, at Γ: the conductivity mass is 0.46, and α uses ⟨√m⟩² = 0.46. Summed over the polar modes, α is 2.78, and with a mean phonon of 48 meV the length √(ħ/2mω) is 13.2 Å. The polaron is bound by 138 meV, and its mass is 0.83.", "Holes, at a point near k = (0.45, 0.31, −0.06): the conductivity mass is 9.9, and α uses ⟨√m⟩² = 9.8. Summed over the polar modes, α is 12.89, and with a mean phonon of 48 meV the length √(ħ/2mω) is 2.9 Å. The polaron is bound by 980 meV, and its mass is 5700. With the band's anisotropy, the coupling adds to the polaron's mass, to first order, as α = 16.93 would in a round band. By direction and band, the masses run from about 3.1 to 25 or more, so one mass stands for them only roughly. The polaron's binding and mass count as no value, since so strongly coupled a carrier may well trap itself and hop, which a large polaron's model doesn't describe.", "Each band within 0.12 eV of an edge is calculated out to 0.4 Å⁻¹ from it, and interpolated smoothly between the calculated directions. The conductivity mass is from the carriers' mean squared speed in those bands, by Boltzmann's weights. Their kT is set to two fifths of the phonons' energy, so that a parabolic band's current would be carried at that energy.", "For the coupling and the range of masses, a band is taken as a parabola in each direction, which understates α and the polaron's mass where it flattens further out. Where it doesn't reach the phonons' energy, the parabola is fitted where it comes nearest to that, and is rough. In the coupling, a split-off band counts by its Boltzmann factor at 300 K, or is left out if it's over 0.04 eV away and flat in some direction. A polaron's mass is the conductivity mass times the factor that Feynman's whole solution gives for the ellipsoid that best fits its band."]}, "run_times": {"this_property": ["r²SCAN DFPT Γ-point phonons, permittivity and Born charges with their ground state (32 atoms, 24 k-points, further k-points of its own for the field's response): 89 s on 16 vCPUs (AMD EPYC).", "r²SCAN single point with band energies, 2 runs (32 atoms, 24 k-points): 61 s (bands at 189 k-points) and 66 s (bands at 392 k-points) on 16 vCPUs.", "Together these used 58 vCPU-minutes."]}}